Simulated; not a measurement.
{"formula": "TiRu3Al2", "space_group": "P4/mmm", "property": "plasma frequency and Fermi velocity", "method": {"name": "r²SCAN", "program": "The DFT code and BoltzTraP2 26.3.1", "known_error": "In our tests on 28 metals, its plasma frequencies missed the measured ones by 13% in the median and were mostly too high, most of all in the magnets Fe and FeSn, at 1.7 and 2.6 times the measured."}, "notes": ["BoltzTraP2 interpolated the bands from 234 irreducible k-points. The sums over the Fermi surface are at 300 K, without spin–orbit coupling. The plasma frequency is Drude's, unscreened. All electrons are taken to have one mean free path λ, which isn't calculated. Correlations that make electrons heavier are left out."], "values": {"plasma_frequency_eV": 5.87, "rms_fermi_velocity_1e5_m_per_s": 5.01, "resistivity_times_mean_free_path_1e-16_ohm_m2": 8.37, "lowest_plasma_frequency_eV": 5.55, "highest_plasma_frequency_eV": 6.02, "resistivity_times_mean_free_path_along_best_axis_1e-16_ohm_m2": 8.2, "resistivity_times_mean_free_path_along_worst_axis_1e-16_ohm_m2": 8.72}, "structure": {"cell": {"a": 3.023, "c": 8.973}, "sites": [["Ti", "1a", 0, 0, 0], ["Ru", "1d", 0.5, 0.5, 0.5], ["Ru", "2h", 0.5, 0.5, 0.1691], ["Al", "2g", 0, 0, 0.3368]], "relaxed_in": "r²SCAN", "starting_structure": "a calculated one from the Alexandria database"}, "ground_state": {"method": "r²SCAN", "program": "dft", "energy_above_hull_meV_per_atom": 18, "magnetic_order": "none"}, "notes_on_the_results": {"notes": ["The plasma frequency is 6.02 eV in the ab plane and 5.55 along c, with a root mean square of 5.87. On their own k-mesh, these sums have 0.72 states per eV and atom at the Fermi level.", "The resistivity times λ is 8.20 × 10⁻¹⁶ Ω m² in the ab plane and 8.72 along c, with a harmonic mean of 8.37."]}, "run_times": {"this_property": ["r²SCAN single point with band energies, 3 runs (6 atoms, 486 k-points): from 8 s (bands at 98 k-points) to 18 s (bands at 320 k-points) on 4 vCPUs (AMD EPYC), summing to 40 s.", "BoltzTraP2, band interpolation and Boltzmann transport, 2 runs (6 atoms, 7 bands): 13 s (98 irreducible k-points) and 14 s (234 irreducible k-points) on 4 vCPUs (AMD EPYC).", "Together these used 4.5 vCPU-minutes."]}}